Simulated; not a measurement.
{"material": "amorphous Al₀.₆Ge₀.₄O₁.₇ on 4H-SiC", "family": "amorphous insulators on GaN and silicon carbide", "design": {"channel": "4H-SiC", "host": "Al", "guest": "Ge", "share": 0.4, "nitrogen": 0}, "what": "one periodic stack of amorphous Al₀.₆Ge₀.₄O₁.₇ and 4H-SiC(0001), with two interfaces", "formula": "Al24C120Ge16H24O80Si120", "method": "Quenched from the melt with the learned potential PET-MAD, and partly relaxed in r²SCAN with the channel's inner planes held. The barriers use this stack's line-up, HSE06 edges for the channel, and dielectric-dependent PBE0 edges for the vibrating glass. The channel is two mirrored halves, whose backs are capped with hydrogen and face each other across a gap.", "check_against_measurements": {"summary": "Barriers for holes were compared with 18 photoemission values from three groups, mostly of simple oxides on GaN. A change of insulator within one group's values was 0.63 eV off, against 1.03 eV for predicting no change, but among the metal oxides alone it was hardly better than predicting no change. Barriers for electrons failed the same check (1.6 eV off, no better than no change), and oxynitrides, the interface's own dipole and the other properties are unchecked.", "properties": {"barrier for holes": {"bar": "missed, with an error in a change of 0.63 eV, where 0.5 was allowed and predicting no change gives 1.03", "least_change_taken_as_resolved": "0.65 eV"}}, "failed": {"barrier for electrons": "an error in a change of 1.63 eV, against a bar of 0.50 and 1.60 for predicting no change"}}, "known_limit": "Against 12 measured cases on GaN and SiC, ten of this method's conduction edges were within about 0.8 eV, as often high as low. MgO's was about 3 eV too low, and that of an oxide of Al and Ti 1.5 eV too high. So a change in the barrier for electrons between insulators was no better than predicting none.", "caveats": ["By our own rule, a cell is partly crystallised if its cations' strongest Bragg peak is over half a perfect crystal's. Glassy ones have 0.15 to 0.4 of it, and some lie between.", "The hybrid's gaps of these glasses can miss those of real films by about 2 eV either way. Silica's is 9.9 eV against a measured 8.9 (Afanas'ev and Stesmans, 2000), and MgO's barriers on GaN are 2.3 eV for holes and 0.1 for electrons, against a measured 1.2 and 2.8 (Supardan and colleagues, 2019)."], "against_photoemission": "This very pair wasn't compared. In the check's Al₂O₃ on 4H-SiC, the insulator's conduction edge over the channel's valence edge is 0.82 eV below one group's measured value, and the barrier for holes is 0.71 eV above one group's measured value. This design may miss by another amount.", "quench_ps": 13.8, "partly_crystallised": false, "strongest_bragg_peak_of_the_cations": 0.239, "barriers_ev": {"electrons": 0.679, "holes": 2.957}, "r2scan_gap_at_one_k_point_ev": 0.017, "largest_force_left_ev_angstrom": 0.117, "structure_from_learned_potential": {"lattice_angstrom": [[9.228, 5.328, 0.0], [-9.228, 5.328, 0.0], [0.0, 0.0, 44.454]], "sites_fractional": [["Si", 0.0004, 0.5067, 0.618], ["Si", 0.1749, 0.84, 0.6172], ["Si", 0.0017, 0.9985, 0.6149], ["Si", 0.1631, 0.3268, 0.6153], ["Si", 0.3262, 0.6531, 0.6197], ["Si", 0.3361, 0.1694, 0.6167], ["Si", 0.5035, 0.501, 0.6171], ["Si", 0.6644, 0.8352, 0.6184], ["Si", 0.4974, 0.9959, 0.6167], ["Si", 0.6698, 0.3319, 0.6173], ["Si", 0.8351, 0.671, 0.6171], ["Si", 0.8316, 0.1626, 0.6166], ["C", 0.1681, 0.6681, 0.6033], ["C", 0.3368, 0.0043, 0.6017], ["C", 0.1672, 0.1645, 0.6012], ["C", 0.3324, 0.4937, 0.6024], ["C", 0.494, 0.8257, 0.6034], ["C", 0.5036, 0.3346, 0.6026], ["C", 0.6677, 0.6699, 0.6029], ["C", 0.8338, 0.9991, 0.6019], ["C", 0.6672, 0.1638, 0.6023], ["C", 0.834, 0.5025, 0.6029], ["C", 0.0037, 0.8335, 0.602], ["C", 0.9973, 0.3349, 0.6034], ["Si", 0.1673, 0.6671, 0.5608], ["Si", 0.334, 0.0008, 0.5599], ["Si", 0.1671, 0.1664, 0.5595], ["Si", 0.3335, 0.4993, 0.5603], ["Si", 0.4982, 0.831, 0.5609], ["Si", 0.5008, 0.3336, 0.5604], ["Si", 0.6667, 0.6675, 0.5605], ["Si", 0.8328, 0.9996, 0.5599], ["Si", 0.6667, 0.166, 0.5602], ["Si", 0.8336, 0.5007, 0.5605], ["Si", 0.0007, 0.833, 0.56], ["Si", 0.999, 0.3338, 0.5604], ["C", 0.1667, 0.5, 0.5458], ["C", 0.3333, 0.8333, 0.5458], ["C", 0.1667, 1.0, 0.5458], ["C", 0.3333, 0.3333, 0.5458], ["C", 0.5, 0.6667, 0.5458], ["C", 0.5, 0.1667, 0.5458], ["C", 0.6667, 0.5, 0.5458], ["C", 0.8333, 0.8333, 0.5458], ["C", 0.6667, 1.0, 0.5458], ["C", 0.8333, 0.3333, 0.5458], ["C", 0.0, 0.6667, 0.5458], ["C", 0.0, 0.1667, 0.5458], ["Si", 0.1667, 0.5, 0.5032], ["Si", 0.3333, 0.8333, 0.5032], ["Si", 0.1667, 1.0, 0.5032], ["Si", 0.3333, 0.3333, 0.5032], ["Si", 0.5, 0.6667, 0.5032], ["Si", 0.5, 0.1667, 0.5032], ["Si", 0.6667, 0.5, 0.5032], ["Si", 0.8333, 0.8333, 0.5032], ["Si", 0.6667, 1.0, 0.5032], ["Si", 0.8333, 0.3333, 0.5032], ["Si", 0.0, 0.6667, 0.5032], ["Si", 0.0, 0.1667, 0.5032], ["C", 0.1667, 0.6667, 0.489], ["C", 0.3333, 0.0, 0.489], ["C", 0.1667, 0.1667, 0.489], ["C", 0.3333, 0.5, 0.489], ["C", 0.5, 0.8333, 0.489], ["C", 0.5, 0.3333, 0.489], ["C", 0.6667, 0.6667, 0.489], ["C", 0.8333, 0.0, 0.489], ["C", 0.6667, 0.1667, 0.489], ["C", 0.8333, 0.5, 0.489], ["C", 0.0, 0.8333, 0.489], ["C", 0.0, 0.3333, 0.489], ["Si", 0.1667, 0.6667, 0.4465], ["Si", 0.3333, 0.0, 0.4465], ["Si", 0.1667, 0.1667, 0.4465], ["Si", 0.3333, 0.5, 0.4465], ["Si", 0.5, 0.8333, 0.4465], ["Si", 0.5, 0.3333, 0.4465], ["Si", 0.6667, 0.6667, 0.4465], ["Si", 0.8333, 0.0, 0.4465], ["Si", 0.6667, 0.1667, 0.4465], ["Si", 0.8333, 0.5, 0.4465], ["Si", 0.0, 0.8333, 0.4465], ["Si", 0.0, 0.3333, 0.4465], ["C", 1.0, 0.5, 0.4325], ["C", 0.1667, 0.8333, 0.4325], ["C", 0.0, 0.0, 0.4325], ["C", 0.1667, 0.3333, 0.4325], ["C", 0.3333, 0.6667, 0.4325], ["C", 0.3333, 0.1667, 0.4325], ["C", 0.5, 0.5, 0.4325], ["C", 0.6667, 0.8333, 0.4325], ["C", 0.5, 1.0, 0.4325], ["C", 0.6667, 0.3333, 0.4325], ["C", 0.8333, 0.6667, 0.4325], ["C", 0.8333, 0.1667, 0.4325], ["Si", 1.0, 0.5, 0.3899], ["Si", 0.1667, 0.8333, 0.3899], ["Si", 0.0, 0.0, 0.3899], ["Si", 0.1667, 0.3333, 0.3899], ["Si", 0.3333, 0.6667, 0.3899], ["Si", 0.3333, 0.1667, 0.3899], ["Si", 0.5, 0.5, 0.3899], ["Si", 0.6667, 0.8333, 0.3899], ["Si", 0.5, 1.0, 0.3899], ["Si", 0.6667, 0.3333, 0.3899], ["Si", 0.8333, 0.6667, 0.3899], ["Si", 0.8333, 0.1667, 0.3899], ["C", 0.1667, 0.6667, 0.3757], ["C", 0.3333, 0.0, 0.3757], ["C", 0.1667, 0.1667, 0.3757], ["C", 0.3333, 0.5, 0.3757], ["C", 0.5, 0.8333, 0.3757], ["C", 0.5, 0.3333, 0.3757], ["C", 0.6667, 0.6667, 0.3757], ["C", 0.8333, 0.0, 0.3757], ["C", 0.6667, 0.1667, 0.3757], ["C", 0.8333, 0.5, 0.3757], ["C", 0.0, 0.8333, 0.3757], ["C", 0.0, 0.3333, 0.3757], ["H", 0.1667, 0.6667, 0.3516], ["H", 0.3333, 0.0, 0.3516], ["H", 0.1667, 0.1667, 0.3516], ["H", 0.3333, 0.5, 0.3516], ["H", 0.5, 0.8333, 0.3516], ["H", 0.5, 0.3333, 0.3516], ["H", 0.6667, 0.6667, 0.3516], ["H", 0.8333, 0.0, 0.3516], ["H", 0.6667, 0.1667, 0.3516], ["H", 0.8333, 0.5, 0.3516], ["H", 0.0, 0.8333, 0.3516], ["H", 0.0, 0.3333, 0.3516], ["Si", 0.0023, 0.507, 0.0017], ["Si", 0.1682, 0.8369, 0.0007], ["Si", 0.0055, 0.0093, 0.9989], ["Si", 0.1638, 0.3397, 0.9989], ["Si", 0.335, 0.6746, 0.0002], ["Si", 0.3367, 0.1748, 0.9999], ["Si", 0.5052, 0.5025, 0.9987], ["Si", 0.6634, 0.8353, 0.9981], ["Si", 0.502, 0.0035, 0.0009], ["Si", 0.6661, 0.3354, 0.001], ["Si", 0.836, 0.6765, 0.9987], ["Si", 0.833, 0.1762, 0.9977], ["C", 0.1682, 0.6711, 0.0155], ["C", 0.3345, 0.0046, 0.014], ["C", 0.1684, 0.1739, 0.0139], ["C", 0.3357, 0.5052, 0.0126], ["C", 0.5007, 0.837, 0.0151], ["C", 0.5024, 0.3377, 0.0156], ["C", 0.6682, 0.6721, 0.0137], ["C", 0.8341, 0.006, 0.0115], ["C", 0.6682, 0.17, 0.0148], ["C", 0.8339, 0.5063, 0.0136], ["C", 0.0029, 0.8412, 0.0141], ["C", 0.9974, 0.3374, 0.0147], ["Si", 0.1672, 0.6673, 0.0571], ["Si", 0.3335, 0.0009, 0.0563], ["Si", 0.1669, 0.1679, 0.0561], ["Si", 0.334, 0.5008, 0.0556], ["Si", 0.5002, 0.8336, 0.0567], ["Si", 0.5003, 0.3341, 0.0568], ["Si", 0.6667, 0.6675, 0.0559], ["Si", 0.8333, 0.0011, 0.0552], ["Si", 0.6674, 0.1671, 0.0566], ["Si", 0.833, 0.5013, 0.0562], ["Si", 0.0003, 0.8349, 0.0562], ["Si", 0.9991, 0.3333, 0.0565], ["C", 0.1667, 0.5, 0.0707], ["C", 0.3333, 0.8333, 0.0707], ["C", 0.1667, 1.0, 0.0707], ["C", 0.3333, 0.3333, 0.0707], ["C", 0.5, 0.6667, 0.0707], ["C", 0.5, 0.1667, 0.0707], ["C", 0.6667, 0.5, 0.0707], ["C", 0.8333, 0.8333, 0.0707], ["C", 0.6667, 1.0, 0.0707], ["C", 0.8333, 0.3333, 0.0707], ["C", 0.0, 0.6667, 0.0707], ["C", 0.0, 0.1667, 0.0707], ["Si", 0.1667, 0.5, 0.1133], ["Si", 0.3333, 0.8333, 0.1133], ["Si", 0.1667, 1.0, 0.1133], ["Si", 0.3333, 0.3333, 0.1133], ["Si", 0.5, 0.6667, 0.1133], ["Si", 0.5, 0.1667, 0.1133], ["Si", 0.6667, 0.5, 0.1133], ["Si", 0.8333, 0.8333, 0.1133], ["Si", 0.6667, 1.0, 0.1133], ["Si", 0.8333, 0.3333, 0.1133], ["Si", 0.0, 0.6667, 0.1133], ["Si", 0.0, 0.1667, 0.1133], ["C", 0.1667, 0.6667, 0.1275], ["C", 0.3333, 0.0, 0.1275], ["C", 0.1667, 0.1667, 0.1275], ["C", 0.3333, 0.5, 0.1275], ["C", 0.5, 0.8333, 0.1275], ["C", 0.5, 0.3333, 0.1275], ["C", 0.6667, 0.6667, 0.1275], ["C", 0.8333, 0.0, 0.1275], ["C", 0.6667, 0.1667, 0.1275], ["C", 0.8333, 0.5, 0.1275], ["C", 0.0, 0.8333, 0.1275], ["C", 0.0, 0.3333, 0.1275], ["Si", 0.1667, 0.6667, 0.1699], ["Si", 0.3333, 0.0, 0.1699], ["Si", 0.1667, 0.1667, 0.1699], ["Si", 0.3333, 0.5, 0.1699], ["Si", 0.5, 0.8333, 0.1699], ["Si", 0.5, 0.3333, 0.1699], ["Si", 0.6667, 0.6667, 0.1699], ["Si", 0.8333, 0.0, 0.1699], ["Si", 0.6667, 0.1667, 0.1699], ["Si", 0.8333, 0.5, 0.1699], ["Si", 0.0, 0.8333, 0.1699], ["Si", 0.0, 0.3333, 0.1699], ["C", 1.0, 0.5, 0.184], ["C", 0.1667, 0.8333, 0.184], ["C", 0.0, 0.0, 0.184], ["C", 0.1667, 0.3333, 0.184], ["C", 0.3333, 0.6667, 0.184], ["C", 0.3333, 0.1667, 0.184], ["C", 0.5, 0.5, 0.184], ["C", 0.6667, 0.8333, 0.184], ["C", 0.5, 1.0, 0.184], ["C", 0.6667, 0.3333, 0.184], ["C", 0.8333, 0.6667, 0.184], ["C", 0.8333, 0.1667, 0.184], ["Si", 1.0, 0.5, 0.2266], ["Si", 0.1667, 0.8333, 0.2266], ["Si", 0.0, 0.0, 0.2266], ["Si", 0.1667, 0.3333, 0.2266], ["Si", 0.3333, 0.6667, 0.2266], ["Si", 0.3333, 0.1667, 0.2266], ["Si", 0.5, 0.5, 0.2266], ["Si", 0.6667, 0.8333, 0.2266], ["Si", 0.5, 1.0, 0.2266], ["Si", 0.6667, 0.3333, 0.2266], ["Si", 0.8333, 0.6667, 0.2266], ["Si", 0.8333, 0.1667, 0.2266], ["C", 0.1667, 0.6667, 0.2407], ["C", 0.3333, 0.0, 0.2407], ["C", 0.1667, 0.1667, 0.2407], ["C", 0.3333, 0.5, 0.2407], ["C", 0.5, 0.8333, 0.2407], ["C", 0.5, 0.3333, 0.2407], ["C", 0.6667, 0.6667, 0.2407], ["C", 0.8333, 0.0, 0.2407], ["C", 0.6667, 0.1667, 0.2407], ["C", 0.8333, 0.5, 0.2407], ["C", 0.0, 0.8333, 0.2407], ["C", 0.0, 0.3333, 0.2407], ["H", 0.1667, 0.6667, 0.2648], ["H", 0.3333, 0.0, 0.2648], ["H", 0.1667, 0.1667, 0.2648], ["H", 0.3333, 0.5, 0.2648], ["H", 0.5, 0.8333, 0.2648], ["H", 0.5, 0.3333, 0.2648], ["H", 0.6667, 0.6667, 0.2648], ["H", 0.8333, 0.0, 0.2648], ["H", 0.6667, 0.1667, 0.2648], ["H", 0.8333, 0.5, 0.2648], ["H", 0.0, 0.8333, 0.2648], ["H", 0.0, 0.3333, 0.2648], ["O", 0.8038, 0.3235, 0.8101], ["Ge", 0.346, 0.1548, 0.7488], ["Ge", 0.848, 0.0411, 0.8101], ["Ge", 0.803, 0.2061, 0.8372], ["Al", 0.2305, 0.9216, 0.6901], ["O", 0.5032, 0.9953, 0.6526], ["O", 0.591, 0.4094, 0.8185], ["O", 0.4302, 0.3667, 0.9089], ["O", 0.4541, 0.6631, 0.9131], ["O", 0.6567, 0.9249, 0.8106], ["O", 0.1384, 0.3022, 0.6517], ["Al", 0.3617, 0.2701, 0.6861], ["O", 0.6512, 0.3146, 0.9645], ["O", 0.041, 0.2237, 0.9142], ["Ge", 0.1555, 0.699, 0.8274], ["Al", 0.9435, 0.9311, 0.8619], ["Al", 0.5036, 0.3287, 0.9451], ["O", 0.7568, 0.7229, 0.7016], ["O", 0.9536, 0.95, 0.8168], ["Ge", 0.0942, 0.2916, 0.8756], ["O", 0.0516, 0.1281, 0.8606], ["O", 0.6387, 0.8269, 0.9623], ["O", 0.3308, 0.8728, 0.7131], ["O", 0.959, 0.3336, 0.8612], ["O", 0.0391, 0.7831, 0.6974], ["Al", 0.6446, 0.0034, 0.6739], ["O", 0.6289, 0.1378, 0.7019], ["O", 0.4496, 0.7896, 0.864], ["O", 0.5972, 0.9899, 0.9145], ["O", 0.2869, 0.3789, 0.6988], ["O", 0.2974, 0.6047, 0.6546], ["Ge", 0.9671, 0.6775, 0.7733], ["O", 0.9245, 0.9994, 0.7015], ["Al", 0.5779, 0.7588, 0.8423], ["O", 0.5357, 0.212, 0.9179], ["O", 0.4436, 0.8377, 0.757], ["O", 0.3336, 0.7016, 0.9635], ["O", 0.2949, 0.7989, 0.9133], ["O", 0.0152, 0.307, 0.6977], ["O", 0.7054, 0.6116, 0.9088], ["Al", 0.0076, 0.3612, 0.9397], ["O", 0.5182, 0.4861, 0.9631], ["Ge", 0.6583, 0.7845, 0.7228], ["Al", 0.3009, 0.5277, 0.7969], ["Al", 0.503, 0.8315, 0.9398], ["O", 0.6161, 0.9133, 0.71], ["O", 0.1265, 0.6389, 0.8672], ["O", 0.8285, 0.2035, 0.9603], ["O", 0.0157, 0.0181, 0.9621], ["Ge", 0.9785, 0.1523, 0.6784], ["O", 0.5482, 0.3721, 0.6983], ["O", 0.512, 0.5069, 0.6533], ["Ge", 0.5292, 0.5565, 0.9005], ["Ge", 0.0248, 0.9888, 0.7781], ["O", 0.1576, 0.5886, 0.7057], ["O", 0.2126, 0.0694, 0.7782], ["O", 0.1748, 0.563, 0.8126], ["Al", 0.9135, 0.8442, 0.6797], ["O", 0.5182, 0.0034, 0.9644], ["O", 0.824, 0.1396, 0.6547], ["O", 0.3861, 0.3317, 0.7526], ["O", 0.986, 0.674, 0.8146], ["Al", 0.3954, 0.188, 0.8937], ["Ge", 0.4396, 0.3948, 0.8355], ["Al", 0.2666, 0.7069, 0.7383], ["Ge", 0.7782, 0.4715, 0.817], ["O", 0.7928, 0.5321, 0.7784], ["O", 0.1972, 0.8631, 0.6528], ["O", 0.686, 0.7983, 0.7606], ["O", 0.6677, 0.8581, 0.6545], ["O", 0.0182, 0.5176, 0.9647], ["O", 0.4749, 0.6681, 0.8081], ["O", 0.1467, 0.5319, 0.9183], ["Al", 0.5205, 0.9721, 0.8783], ["O", 0.3631, 0.2143, 0.8535], ["O", 0.3005, 0.3775, 0.8133], ["O", 0.5092, 0.6062, 0.715], ["O", 0.4783, 0.1121, 0.7537], ["O", 0.3483, 0.1908, 0.9641], ["O", 0.2501, 0.4552, 0.8739], ["Al", 0.5538, 0.8086, 0.7812], ["O", 0.2782, 0.1006, 0.7092], ["O", 0.2957, 0.548, 0.7568], ["O", 0.1667, 0.8239, 0.9644], ["O", 0.3335, 0.1768, 0.6528], ["Al", 0.2726, 0.0144, 0.8434], ["O", 0.3666, 0.0067, 0.8772], ["Ge", 0.9449, 0.4849, 0.8812], ["O", 0.0264, 0.7191, 0.9148], ["Al", 0.1843, 0.8774, 0.8969], ["O", 0.876, 0.3777, 0.9135], ["O", 0.8472, 0.6949, 0.9632], ["O", 0.0081, 0.5173, 0.6551], ["Al", 0.6416, 0.1536, 0.9393], ["O", 0.5204, 0.5589, 0.8593], ["Al", 0.6836, 0.3185, 0.6918], ["Ge", 0.1574, 0.6794, 0.9416], ["O", 0.1021, 0.9051, 0.8624], ["O", 0.6454, 0.1211, 0.8575], ["O", 0.6861, 0.3304, 0.6528], ["Al", 0.1792, 0.4543, 0.68], ["O", 0.2163, 0.0641, 0.9116], ["O", 0.7547, 0.8441, 0.8569], ["O", 0.8368, 0.4783, 0.7057], ["O", 0.1351, 0.3404, 0.9637], ["Al", 0.2933, 0.6359, 0.8897], ["Al", 0.8672, 0.7328, 0.9253], ["Al", 0.362, 0.4592, 0.7338], ["O", 0.9569, 0.8258, 0.7595], ["Al", 0.5066, 0.9947, 0.7292], ["O", 0.0031, 0.9992, 0.6519], ["Al", 0.6067, 0.5561, 0.687], ["Ge", 0.061, 0.0701, 0.925], ["O", 0.2792, 0.8816, 0.8215], ["Ge", 0.0034, 0.5962, 0.6907], ["O", 0.9283, 0.91, 0.9065], ["O", 0.8177, 0.4956, 0.8579], ["O", 0.9351, 0.0893, 0.7737], ["O", 0.8418, 0.6892, 0.6533], ["O", 0.1185, 0.6857, 0.7592]]}, "structure_after_r2scan": {"lattice_angstrom": [[9.228, 5.328, 0.0], [-9.228, 5.328, 0.0], [0.0, 0.0, 44.454]], "sites_fractional": [["Si", 0.9997, 0.5033, 0.6183], ["Si", 0.1743, 0.8385, 0.6174], ["Si", 0.0016, 0.9976, 0.6151], ["Si", 0.1632, 0.3256, 0.6151], ["Si", 0.3261, 0.6515, 0.6199], ["Si", 0.3355, 0.1681, 0.6166], ["Si", 0.5044, 0.5006, 0.6172], ["Si", 0.6651, 0.8338, 0.6181], ["Si", 0.4979, 0.9951, 0.6166], ["Si", 0.6694, 0.3304, 0.6175], ["Si", 0.8362, 0.6699, 0.6167], ["Si", 0.8315, 0.161, 0.6169], ["C", 0.1665, 0.6657, 0.6035], ["C", 0.3359, 0.0017, 0.6018], ["C", 0.1663, 0.1624, 0.6012], ["C", 0.3324, 0.4917, 0.6023], ["C", 0.4927, 0.8225, 0.6032], ["C", 0.5027, 0.3326, 0.6026], ["C", 0.6672, 0.6679, 0.6025], ["C", 0.8332, 0.9972, 0.6019], ["C", 0.6663, 0.1617, 0.6023], ["C", 0.8327, 0.4998, 0.6029], ["C", 0.0035, 0.8325, 0.602], ["C", 0.9963, 0.3326, 0.6033], ["Si", 0.1675, 0.6671, 0.5608], ["Si", 0.3343, 0.0008, 0.5599], ["Si", 0.1672, 0.1662, 0.5595], ["Si", 0.334, 0.4996, 0.5602], ["Si", 0.4983, 0.831, 0.5607], ["Si", 0.501, 0.3338, 0.5603], ["Si", 0.6671, 0.6677, 0.5603], ["Si", 0.8333, 0.9997, 0.5599], ["Si", 0.6671, 0.1663, 0.5602], ["Si", 0.8338, 0.5005, 0.5605], ["Si", 0.0013, 0.8336, 0.5599], ["Si", 0.999, 0.3336, 0.5604], ["C", 0.1667, 0.5, 0.5458], ["C", 0.3333, 0.8333, 0.5458], ["C", 0.1667, 1.0, 0.5458], ["C", 0.3333, 0.3333, 0.5458], ["C", 0.5, 0.6667, 0.5458], ["C", 0.5, 0.1667, 0.5458], ["C", 0.6667, 0.5, 0.5458], ["C", 0.8333, 0.8333, 0.5458], ["C", 0.6667, 1.0, 0.5458], ["C", 0.8333, 0.3333, 0.5458], ["C", 0.0, 0.6667, 0.5458], ["C", 0.0, 0.1667, 0.5458], ["Si", 0.1667, 0.5, 0.5032], ["Si", 0.3333, 0.8333, 0.5032], ["Si", 0.1667, 1.0, 0.5032], ["Si", 0.3333, 0.3333, 0.5032], ["Si", 0.5, 0.6667, 0.5032], ["Si", 0.5, 0.1667, 0.5032], ["Si", 0.6667, 0.5, 0.5032], ["Si", 0.8333, 0.8333, 0.5032], ["Si", 0.6667, 1.0, 0.5032], ["Si", 0.8333, 0.3333, 0.5032], ["Si", 0.0, 0.6667, 0.5032], ["Si", 0.0, 0.1667, 0.5032], ["C", 0.1667, 0.6667, 0.489], ["C", 0.3333, 0.0, 0.489], ["C", 0.1667, 0.1667, 0.489], ["C", 0.3333, 0.5, 0.489], ["C", 0.5, 0.8333, 0.489], ["C", 0.5, 0.3333, 0.489], ["C", 0.6667, 0.6667, 0.489], ["C", 0.8333, 0.0, 0.489], ["C", 0.6667, 0.1667, 0.489], ["C", 0.8333, 0.5, 0.489], ["C", 0.0, 0.8333, 0.489], ["C", 0.0, 0.3333, 0.489], ["Si", 0.1667, 0.6667, 0.4465], ["Si", 0.3333, 0.0, 0.4465], ["Si", 0.1667, 0.1667, 0.4465], ["Si", 0.3333, 0.5, 0.4465], ["Si", 0.5, 0.8333, 0.4465], ["Si", 0.5, 0.3333, 0.4465], ["Si", 0.6667, 0.6667, 0.4465], ["Si", 0.8333, 0.0, 0.4465], ["Si", 0.6667, 0.1667, 0.4465], ["Si", 0.8333, 0.5, 0.4465], ["Si", 0.0, 0.8333, 0.4465], ["Si", 0.0, 0.3333, 0.4465], ["C", 1.0, 0.5, 0.4325], ["C", 0.1667, 0.8333, 0.4325], ["C", 0.0, 0.0, 0.4325], ["C", 0.1667, 0.3333, 0.4325], ["C", 0.3333, 0.6667, 0.4325], ["C", 0.3333, 0.1667, 0.4325], ["C", 0.5, 0.5, 0.4325], ["C", 0.6667, 0.8333, 0.4325], ["C", 0.5, 1.0, 0.4325], ["C", 0.6667, 0.3333, 0.4325], ["C", 0.8333, 0.6667, 0.4325], ["C", 0.8333, 0.1667, 0.4325], ["Si", 1.0, 0.5, 0.3899], ["Si", 0.1667, 0.8333, 0.3899], ["Si", 0.0, 0.0, 0.3899], ["Si", 0.1667, 0.3333, 0.3899], ["Si", 0.3333, 0.6667, 0.3899], ["Si", 0.3333, 0.1667, 0.3899], ["Si", 0.5, 0.5, 0.3899], ["Si", 0.6667, 0.8333, 0.3899], ["Si", 0.5, 1.0, 0.3899], ["Si", 0.6667, 0.3333, 0.3899], ["Si", 0.8333, 0.6667, 0.3899], ["Si", 0.8333, 0.1667, 0.3899], ["C", 0.1667, 0.6667, 0.3757], ["C", 0.3333, 0.0, 0.3757], ["C", 0.1667, 0.1667, 0.3757], ["C", 0.3333, 0.5, 0.3757], ["C", 0.5, 0.8333, 0.3757], ["C", 0.5, 0.3333, 0.3757], ["C", 0.6667, 0.6667, 0.3757], ["C", 0.8333, 0.0, 0.3757], ["C", 0.6667, 0.1667, 0.3757], ["C", 0.8333, 0.5, 0.3757], ["C", 0.0, 0.8333, 0.3757], ["C", 0.0, 0.3333, 0.3757], ["H", 0.1667, 0.6667, 0.3516], ["H", 0.3333, 0.0, 0.3516], ["H", 0.1667, 0.1667, 0.3516], ["H", 0.3333, 0.5, 0.3516], ["H", 0.5, 0.8333, 0.3516], ["H", 0.5, 0.3333, 0.3516], ["H", 0.6667, 0.6667, 0.3516], ["H", 0.8333, 0.0, 0.3516], ["H", 0.6667, 0.1667, 0.3516], ["H", 0.8333, 0.5, 0.3516], ["H", 0.0, 0.8333, 0.3516], ["H", 0.0, 0.3333, 0.3516], ["Si", 0.0009, 0.5037, 0.0016], ["Si", 0.1669, 0.8337, 0.0003], ["Si", 0.0033, 0.0053, 0.9991], ["Si", 0.1627, 0.3359, 0.9987], ["Si", 0.3338, 0.671, 0.0004], ["Si", 0.335, 0.1713, 0.9999], ["Si", 0.5045, 0.4998, 0.9984], ["Si", 0.6625, 0.8321, 0.9982], ["Si", 0.5006, 0.0005, 0.001], ["Si", 0.6654, 0.3324, 0.0011], ["Si", 0.8349, 0.6728, 0.9987], ["Si", 0.8318, 0.1725, 0.9979], ["C", 0.1667, 0.6678, 0.0153], ["C", 0.3326, 0.001, 0.0138], ["C", 0.1664, 0.1702, 0.0138], ["C", 0.3343, 0.5014, 0.0123], ["C", 0.4991, 0.8337, 0.0151], ["C", 0.5007, 0.3342, 0.0154], ["C", 0.6666, 0.6684, 0.0136], ["C", 0.8322, 0.0024, 0.0116], ["C", 0.6667, 0.1667, 0.0148], ["C", 0.8323, 0.5026, 0.0136], ["C", 0.0012, 0.8374, 0.0138], ["C", 0.9961, 0.3342, 0.0146], ["Si", 0.1672, 0.6672, 0.057], ["Si", 0.3334, 0.0005, 0.0563], ["Si", 0.167, 0.1676, 0.0561], ["Si", 0.3341, 0.5004, 0.0556], ["Si", 0.5002, 0.8334, 0.0567], ["Si", 0.5004, 0.334, 0.0568], ["Si", 0.6668, 0.6672, 0.0559], ["Si", 0.8332, 0.0008, 0.0554], ["Si", 0.6674, 0.1669, 0.0567], ["Si", 0.8331, 0.5008, 0.0563], ["Si", 0.0005, 0.8346, 0.0562], ["Si", 0.9992, 0.3331, 0.0565], ["C", 0.1667, 0.5, 0.0707], ["C", 0.3333, 0.8333, 0.0707], ["C", 0.1667, 1.0, 0.0707], ["C", 0.3333, 0.3333, 0.0707], ["C", 0.5, 0.6667, 0.0707], ["C", 0.5, 0.1667, 0.0707], ["C", 0.6667, 0.5, 0.0707], ["C", 0.8333, 0.8333, 0.0707], ["C", 0.6667, 1.0, 0.0707], ["C", 0.8333, 0.3333, 0.0707], ["C", 0.0, 0.6667, 0.0707], ["C", 0.0, 0.1667, 0.0707], ["Si", 0.1667, 0.5, 0.1133], ["Si", 0.3333, 0.8333, 0.1133], ["Si", 0.1667, 1.0, 0.1133], ["Si", 0.3333, 0.3333, 0.1133], ["Si", 0.5, 0.6667, 0.1133], ["Si", 0.5, 0.1667, 0.1133], ["Si", 0.6667, 0.5, 0.1133], ["Si", 0.8333, 0.8333, 0.1133], ["Si", 0.6667, 1.0, 0.1133], ["Si", 0.8333, 0.3333, 0.1133], ["Si", 0.0, 0.6667, 0.1133], ["Si", 0.0, 0.1667, 0.1133], ["C", 0.1667, 0.6667, 0.1275], ["C", 0.3333, 0.0, 0.1275], ["C", 0.1667, 0.1667, 0.1275], ["C", 0.3333, 0.5, 0.1275], ["C", 0.5, 0.8333, 0.1275], ["C", 0.5, 0.3333, 0.1275], ["C", 0.6667, 0.6667, 0.1275], ["C", 0.8333, 0.0, 0.1275], ["C", 0.6667, 0.1667, 0.1275], ["C", 0.8333, 0.5, 0.1275], ["C", 0.0, 0.8333, 0.1275], ["C", 0.0, 0.3333, 0.1275], ["Si", 0.1667, 0.6667, 0.1699], ["Si", 0.3333, 0.0, 0.1699], ["Si", 0.1667, 0.1667, 0.1699], ["Si", 0.3333, 0.5, 0.1699], ["Si", 0.5, 0.8333, 0.1699], ["Si", 0.5, 0.3333, 0.1699], ["Si", 0.6667, 0.6667, 0.1699], ["Si", 0.8333, 0.0, 0.1699], ["Si", 0.6667, 0.1667, 0.1699], ["Si", 0.8333, 0.5, 0.1699], ["Si", 0.0, 0.8333, 0.1699], ["Si", 0.0, 0.3333, 0.1699], ["C", 1.0, 0.5, 0.184], ["C", 0.1667, 0.8333, 0.184], ["C", 0.0, 0.0, 0.184], ["C", 0.1667, 0.3333, 0.184], ["C", 0.3333, 0.6667, 0.184], ["C", 0.3333, 0.1667, 0.184], ["C", 0.5, 0.5, 0.184], ["C", 0.6667, 0.8333, 0.184], ["C", 0.5, 1.0, 0.184], ["C", 0.6667, 0.3333, 0.184], ["C", 0.8333, 0.6667, 0.184], ["C", 0.8333, 0.1667, 0.184], ["Si", 1.0, 0.5, 0.2266], ["Si", 0.1667, 0.8333, 0.2266], ["Si", 0.0, 0.0, 0.2266], ["Si", 0.1667, 0.3333, 0.2266], ["Si", 0.3333, 0.6667, 0.2266], ["Si", 0.3333, 0.1667, 0.2266], ["Si", 0.5, 0.5, 0.2266], ["Si", 0.6667, 0.8333, 0.2266], ["Si", 0.5, 1.0, 0.2266], ["Si", 0.6667, 0.3333, 0.2266], ["Si", 0.8333, 0.6667, 0.2266], ["Si", 0.8333, 0.1667, 0.2266], ["C", 0.1667, 0.6667, 0.2407], ["C", 0.3333, 0.0, 0.2407], ["C", 0.1667, 0.1667, 0.2407], ["C", 0.3333, 0.5, 0.2407], ["C", 0.5, 0.8333, 0.2407], ["C", 0.5, 0.3333, 0.2407], ["C", 0.6667, 0.6667, 0.2407], ["C", 0.8333, 0.0, 0.2407], ["C", 0.6667, 0.1667, 0.2407], ["C", 0.8333, 0.5, 0.2407], ["C", 0.0, 0.8333, 0.2407], ["C", 0.0, 0.3333, 0.2407], ["H", 0.1667, 0.6667, 0.2648], ["H", 0.3333, 0.0, 0.2648], ["H", 0.1667, 0.1667, 0.2648], ["H", 0.3333, 0.5, 0.2648], ["H", 0.5, 0.8333, 0.2648], ["H", 0.5, 0.3333, 0.2648], ["H", 0.6667, 0.6667, 0.2648], ["H", 0.8333, 0.0, 0.2648], ["H", 0.6667, 0.1667, 0.2648], ["H", 0.8333, 0.5, 0.2648], ["H", 0.0, 0.8333, 0.2648], ["H", 0.0, 0.3333, 0.2648], ["O", 0.7896, 0.2973, 0.8101], ["Ge", 0.336, 0.1343, 0.7494], ["Ge", 0.8398, 0.0198, 0.8118], ["Ge", 0.7973, 0.1868, 0.8379], ["Al", 0.222, 0.902, 0.691], ["O", 0.5006, 0.9873, 0.6524], ["O", 0.5764, 0.386, 0.8185], ["O", 0.4281, 0.3564, 0.9094], ["O", 0.4513, 0.6521, 0.9133], ["O", 0.6481, 0.9081, 0.8109], ["O", 0.1363, 0.2978, 0.6511], ["Al", 0.3526, 0.2499, 0.6873], ["O", 0.65, 0.3092, 0.9645], ["O", 0.0348, 0.2101, 0.9141], ["Ge", 0.1591, 0.694, 0.828], ["Al", 0.9391, 0.9163, 0.8626], ["Al", 0.5024, 0.3214, 0.9456], ["O", 0.7465, 0.7043, 0.7009], ["O", 0.9451, 0.9279, 0.8174], ["Ge", 0.0889, 0.2769, 0.8756], ["O", 0.0422, 0.1133, 0.8599], ["O", 0.6367, 0.8201, 0.9625], ["O", 0.3243, 0.8529, 0.713], ["O", 0.9554, 0.3198, 0.8605], ["O", 0.0323, 0.7639, 0.6978], ["Al", 0.6403, 0.9936, 0.6741], ["O", 0.6213, 0.1229, 0.7017], ["O", 0.4431, 0.7751, 0.8641], ["O", 0.5939, 0.9785, 0.9149], ["O", 0.2866, 0.3672, 0.6986], ["O", 0.2933, 0.5969, 0.6544], ["Ge", 0.9657, 0.6633, 0.7749], ["O", 0.9116, 0.9787, 0.7019], ["Al", 0.5721, 0.7448, 0.8426], ["O", 0.5337, 0.2024, 0.9183], ["O", 0.4373, 0.8189, 0.7571], ["O", 0.3313, 0.6949, 0.9634], ["O", 0.2919, 0.7875, 0.9132], ["O", 0.0142, 0.2874, 0.6982], ["O", 0.7044, 0.6013, 0.9078], ["Al", 0.0041, 0.3529, 0.94], ["O", 0.5184, 0.4811, 0.9628], ["Ge", 0.6553, 0.7728, 0.7228], ["Al", 0.2958, 0.5127, 0.7975], ["Al", 0.5002, 0.8238, 0.9405], ["O", 0.6087, 0.8981, 0.7096], ["O", 0.123, 0.6242, 0.8672], ["O", 0.8262, 0.1974, 0.9602], ["O", 0.0087, 0.009, 0.9623], ["Ge", 0.9713, 0.133, 0.6783], ["O", 0.5398, 0.3558, 0.6984], ["O", 0.5138, 0.5073, 0.6532], ["Ge", 0.5264, 0.5456, 0.9013], ["Ge", 0.0146, 0.9679, 0.7789], ["O", 0.1528, 0.5693, 0.7057], ["O", 0.2028, 0.0489, 0.7782], ["O", 0.1766, 0.5587, 0.8122], ["Al", 0.9075, 0.8278, 0.6803], ["O", 0.5157, 0.9967, 0.9645], ["O", 0.8206, 0.1327, 0.6549], ["O", 0.3766, 0.3115, 0.7521], ["O", 0.9958, 0.6771, 0.8148], ["Al", 0.3914, 0.1763, 0.8949], ["Ge", 0.4307, 0.3805, 0.8366], ["Al", 0.2606, 0.6875, 0.7387], ["Ge", 0.7613, 0.4431, 0.8174], ["O", 0.7911, 0.5167, 0.7804], ["O", 0.1935, 0.8599, 0.653], ["O", 0.6844, 0.7892, 0.7605], ["O", 0.6655, 0.8524, 0.6542], ["O", 0.0155, 0.5104, 0.9645], ["O", 0.4727, 0.6505, 0.8081], ["O", 0.1442, 0.521, 0.9185], ["Al", 0.5139, 0.9567, 0.8792], ["O", 0.356, 0.2018, 0.8548], ["O", 0.2927, 0.3614, 0.8138], ["O", 0.5016, 0.5931, 0.7164], ["O", 0.4699, 0.0932, 0.7532], ["O", 0.3455, 0.1851, 0.9641], ["O", 0.2454, 0.4405, 0.874], ["Al", 0.5489, 0.7919, 0.7814], ["O", 0.2688, 0.0804, 0.7094], ["O", 0.2871, 0.5295, 0.7573], ["O", 0.1648, 0.8169, 0.9639], ["O", 0.3307, 0.1735, 0.6526], ["Al", 0.2703, 0.0036, 0.8447], ["O", 0.3638, 0.9967, 0.8784], ["Ge", 0.9426, 0.4726, 0.8804], ["O", 0.0235, 0.7078, 0.9148], ["Al", 0.1812, 0.8675, 0.8979], ["O", 0.8735, 0.3669, 0.9127], ["O", 0.8439, 0.6854, 0.9631], ["O", 0.0037, 0.5075, 0.6553], ["Al", 0.6398, 0.145, 0.9397], ["O", 0.5167, 0.5461, 0.8597], ["Al", 0.6764, 0.304, 0.6919], ["Ge", 0.1555, 0.6696, 0.9419], ["O", 0.0993, 0.8925, 0.8632], ["O", 0.6415, 0.105, 0.8586], ["O", 0.6817, 0.3233, 0.6529], ["Al", 0.176, 0.4392, 0.6799], ["O", 0.2112, 0.0532, 0.9122], ["O", 0.7504, 0.8358, 0.8569], ["O", 0.831, 0.4594, 0.7064], ["O", 0.1318, 0.3321, 0.9635], ["Al", 0.2894, 0.6222, 0.8901], ["Al", 0.8645, 0.7197, 0.9254], ["Al", 0.3541, 0.4422, 0.7344], ["O", 0.9497, 0.8067, 0.7596], ["Al", 0.4993, 0.976, 0.7291], ["O", 0.9995, 0.996, 0.6525], ["Al", 0.5911, 0.5382, 0.6883], ["Ge", 0.0555, 0.0583, 0.9255], ["O", 0.286, 0.8769, 0.8228], ["Ge", 0.9978, 0.5778, 0.6918], ["O", 0.9246, 0.8974, 0.9067], ["O", 0.8144, 0.4812, 0.8568], ["O", 0.9284, 0.072, 0.7755], ["O", 0.8458, 0.687, 0.6525], ["O", 0.1076, 0.6652, 0.7575]]}, "definitions": "The barrier for holes is the channel's valence edge less the insulator's, and that for electrons is the insulator's conduction edge less the channel's. By our own rule, the glass's valence edge passes over one filled level for every 20 anions, which in oxides usually puts it 0.2 to 0.7 eV under the highest, and with nitrogen can put it further. Its conduction edge passes over up to as many empty levels that are spread over fewer than ten atoms.", "run_times": ["r²SCAN and HSE06 on the channel's crystal (8 atoms): 8 s on 16 vCPUs (Intel Xeon).", "melt, quench and vibrations of the glass with PET-MAD, 6 runs (116 atoms): 2,377 to 3,209 s each on 4 vCPUs (AMD EPYC).", "r²SCAN relaxation of the glass in the DFT code, 6 runs (116 atoms): 170 to 387 s each on 16 vCPUs (AMD EPYC, Intel Xeon).", "levels of the glass in the DFT code, once with HSE06 and twice with dielectric-dependent PBE0, 6 runs (116 atoms): 204 to 743 s each on 16 vCPUs (AMD EPYC, Intel Xeon).", "melt and quench of the insulator on the channel with PET-MAD, 10 runs (288 atoms): 1,035 to 1,558 s each on 16 vCPUs (AMD EPYC).", "r²SCAN relaxation of the stack in the DFT code, 10 runs (384 atoms): 183 to 391 s each on 16 vCPUs (AMD EPYC, Intel Xeon)."]}